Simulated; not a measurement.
{"formula": "NiRu2B2", "space_group": "P4/mbm", "property": "electric field gradients and quadrupole couplings", "method": {"name": "r²SCAN", "program": "our DFT code", "known_error": "In our tests on 74 crystals, 83 quadrupole couplings of various elements lay typically 10% from the measured ones, and within 25% four times in five, though small ones can be far off."}, "notes": ["The gradients are for atoms at rest. Vzz is the tensor's principal value of largest size. A coupling is the size of eQVzz/h, for the isotope's tabulated quadrupole moment Q (Stone, IAEA, INDC(NDS)-0833, 2021).", "The gradient at Ni is less sure than the known error says. In our repeats of gradients over 0.3 × 10²¹ V/m² that passed our other checks, our DFT code's and VASP's sizes differed by over a quarter at 17 of 48 sites of Ni and 12 of 44 of Ir, against 4% of all others."], "caution": "Some of these results are doubtful; see the notes after them.", "structure": {"cell": {"a": 5.362, "c": 3.349}, "sites": [["Ni", "2a", 0, 0, 0], ["Ru", "4h", 0.1746, 0.6746, 0.5], ["B", "4g", 0.3777, 0.8777, 0]], "relaxed_in": "r²SCAN", "starting_structure": "a calculated one from the Alexandria database"}, "values": {"sites": {"Ni": {"Vzz_1e21_V_per_m2": -3.83, "asymmetry": 0.0, "isotope": "61Ni", "quadrupole_coupling_size_MHz": 15.0, "highest_NQR_line_MHz": 7.49}, "Ru": {"Vzz_1e21_V_per_m2": 2.49, "asymmetry": 1.0, "isotope": "101Ru", "quadrupole_coupling_size_MHz": 27.7, "highest_NQR_line_MHz": 7.34}, "B": {"Vzz_1e21_V_per_m2": -0.36, "asymmetry": 0.52, "Vzz_axis": "along c", "isotope": "11B", "quadrupole_coupling_size_MHz": 0.357, "highest_NQR_line_MHz": 0.186}}}, "ground_state": {"method": "r²SCAN", "program": "our DFT code", "energy_above_hull_meV_per_atom": 81, "magnetic_order": "none"}, "notes_on_the_results": {"notes": ["By Löwdin's projections, B's p orbital along the axis of Vzz holds 0.93 electrons, and the two across it 0.84 each on average. These counts move charge from anions to cations, so they compare only between sites with like neighbours, and to about 0.03 electron. In our tests an imbalance of under 0.2 electron followed the gradient poorly.", "At Ni and Ru, a coarser mesh of k-points may change the gradient by up to a quarter, or by 0.04 × 10²¹ V/m² where it is small.", "Where the asymmetry is near 1, Vzz's sign and axis say little."]}, "run_times": {"this_property": ["Our DFT code, r²SCAN single point with electric field gradients (10 atoms, 4,056 k-points): 27 s on 16 vCPUs (AMD EPYC).", "Our DFT code, r²SCAN single point with electric field gradients (10 atoms, 1,944 k-points): 29 s on 4 vCPUs (Intel Xeon).", "Our DFT code, r²SCAN single point (10 atoms, 882 k-points): 31 s on 4 vCPUs (Intel Xeon).", "Together these used 11 vCPU-minutes."]}}